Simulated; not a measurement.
{"material": "amorphous Ge₁₅Se₆₇Te₁₈", "family": "infrared chalcogenide glasses", "design": {"base": "Se", "second": "Te", "second_percent": 18, "third": "Ge", "third_percent": 15, "fourth": null, "fourth_percent": 0}, "nominal_atomic_percent": {"Ge": 15.0, "Se": 67.0, "Te": 18.0}, "method": "One cell of this glass, which learned potentials quenched from the melt and DFT then relaxed. One cell's values scatter about the glass's. The melts were cooled under a load, which was chosen to bring six trial glasses near their measured densities. So fast a quench leaves more disorder than a real glass has, and the composition may really crystallise or unmix. The cells were relaxed in r²SCAN+rVV10 at one k-point, without spin, first by VASP and then more tightly by our DFT code, which moved this cell's atoms by up to 0.11 Å. The density, the neighbours, the spectrum and HSE06's levels are our DFT code's, of the cells as it left them. The moduli, the formation energy and any dielectric constant are VASP's, of the cells as VASP had left them. A cell counts as relaxed if no force is over 0.15 eV/Å. A learned potential proposes how the ions follow a strain or a field, and directions in which it slides are pinned. That can leave one cell's modulus a fifth too high. The moduli are Voigt's averages, an upper bound. Neighbours are counted within 0.4 Å of the sum of their covalent radii but not across four-membered rings, and their means are over the atoms. The mean bond length averages each kind of bond's median. The formation energy is from the elements' crystals and molecules, whose runs had their own cutoff and k-meshes, with no correction. The electrons' responses are plain r²SCAN's. The spectrum is our DFT code's, of independent electrons on a 2×2×2 mesh, with the empty bands raised by HSE06's shift. Tauc's line is fitted where α is 100,000 to 400,000 per cm. The index is at 1550 nm, from that spectrum alone. The index leaves out the defects' absorption, below the Tauc gap or under 0.25 eV in r²SCAN. From that cut up to the foot of the range of Tauc's fit, or to 0.2 eV above the cut if that is higher, ε₂ is capped by a curve of Tauc's form, (1 − cut/E)², which is scaled to meet the spectrum there, so that ε₂ falls to zero with no step. That shape is a choice. The cut, and the share of ε₂ that the cap keeps, are the whole glass's. A nearly gapless cell's index can be a fifth from the others'. In plain r²SCAN this cell's gap is 0.29 eV at Γ, but 0.20 eV on the spectrum's mesh, so a gap at Γ overstates its band gap.", "check_against_measurements": {"summary": "Against measurements on chalcogenide films and glasses, this method's mean error, and its root-mean-square error in a change, were: density 3% low and 4% (32 cases, and 1 with no value); Young's modulus 14% low and 20% (32 cases); index 7% high and 11% (18 cases); dielectric constant κ 4% high and 24% (8 cases, and 2 with no value); Tauc gap 22% low and 29% (27 cases). Over amorphous materials of all sorts, they were 1% high and 2% for 50 bond lengths, and 1% high and 13% for 53 coordination numbers. Between like materials the Tauc gap did no better than predicting no change. There were too few cases to judge dielectric constant κ. No formation energy or thermal conductivity was compared. The check didn't have the cap on the spectrum, or our DFT code's relaxation, spectra and levels, so the errors with those are untested.", "properties": {"density": {"bar": "met", "least_change_taken_as_resolved": "10%"}, "Young's modulus": {"bar": "missed, with an error in a change of 20%, against a bar of 13% and 44% for predicting no change", "least_change_taken_as_resolved": "22%"}, "refractive index": {"bar": "missed, with an error in a change of 11%, against a bar of 3.5% and 22% for predicting no change", "least_change_taken_as_resolved": "13%"}, "mean bond length": {"bar": "missed, with an error in a change of 2.7% among films, against a bar of 2% and 22% for predicting no change", "least_change_taken_as_resolved": "4%"}, "mean coordination number": {"bar": "missed, with an error in a change of 13% (15% among films), against a bar of 10% and 69% for predicting no change", "least_change_taken_as_resolved": "17%"}}, "failed": {"Tauc gap, between like materials": "an error in a change of 29%, against a bar of 9% and 24% for predicting no change"}}, "atoms_in_the_cell": {"Ge": 15, "Se": 67, "Te": 18}, "density_g_per_cm3": 4.5, "youngs_modulus_gpa": null, "mean_coordination": 2.28, "mean_bond_length_angstrom": 2.436, "formation_energy_ev_per_atom": -0.044, "refractive_index": null, "tauc_gap_ev": 1.314, "bulk_modulus_gpa": null, "shear_modulus_gpa": null, "hse06_gap_between_levels_at_gamma_ev": 0.453, "failures": ["It gave no response to a field. As VASP had left it, its gap in r²SCAN is under 0.25 eV on the spectrum's finer mesh, which is too narrow for a finite field, and its response is left out."], "structure_from_the_learned_potential": {"cubic_cell_side_angstrom": 14.635, "positions_angstrom": {"Ge": [[14.18, 1.738, 11.683], [1.051, 10.333, 1.092], [11.421, 7.271, 7.799], [0.182, 6.995, 8.257], [0.443, 7.475, 13.616], [14.312, 5.175, 5.262], [8.829, 6.219, 0.942], [5.378, 10.958, 5.838], [3.4, 9.206, 3.667], [1.083, 6.968, 2.492], [2.239, 8.127, 10.477], [11.788, 12.183, 9.322], [10.878, 0.875, 10.589], [6.024, 5.477, 14.625], [10.642, 13.52, 4.185]], "Se": [[1.974, 5.437, 8.524], [3.551, 12.568, 13.665], [4.997, 2.767, 7.833], [5.145, 7.415, 13.565], [13.36, 12.844, 14.432], [2.082, 6.581, 0.406], [9.383, 7.425, 9.066], [5.72, 11.828, 13.264], [12.33, 9.355, 7.041], [6.264, 13.455, 8.161], [14.491, 7.417, 5.945], [10.897, 6.012, 5.812], [1.524, 3.784, 5.848], [1.368, 1.038, 13.073], [11.538, 0.176, 2.349], [11.727, 2.343, 8.983], [9.811, 3.516, 3.233], [14.5, 9.014, 2.669], [6.788, 6.069, 2.177], [0.489, 9.847, 13.447], [0.74, 2.207, 4.236], [13.056, 6.522, 14.42], [11.783, 2.245, 3.456], [10.679, 5.472, 2.181], [3.834, 14.614, 0.29], [11.579, 11.329, 4.03], [1.193, 13.399, 5.38], [9.924, 10.419, 11.584], [0.409, 1.939, 9.501], [7.466, 4.574, 5.797], [4.79, 12.975, 4.676], [5.206, 2.243, 3.557], [8.916, 0.38, 6.915], [4.624, 3.579, 14.32], [4.906, 12.897, 9.96], [3.731, 7.06, 8.985], [13.276, 3.774, 12.428], [9.686, 12.252, 13.105], [3.577, 10.33, 7.248], [0.637, 2.115, 0.508], [3.375, 10.235, 1.524], [14.433, 0.648, 5.692], [12.616, 14.588, 11.887], [13.812, 12.906, 8.27], [6.429, 13.418, 11.73], [5.686, 9.236, 4.242], [12.304, 4.168, 6.071], [10.697, 10.929, 7.633], [14.196, 5.217, 2.893], [8.053, 0.948, 4.791], [11.163, 0.005, 6.256], [8.266, 13.316, 4.01], [9.721, 8.406, 0.424], [9.678, 5.403, 10.259], [0.62, 9.166, 9.116], [12.879, 6.115, 9.276], [1.146, 6.37, 11.648], [3.496, 9.732, 11.674], [3.002, 6.873, 3.84], [8.669, 8.966, 5.807], [5.604, 4.303, 11.062], [0.825, 12.589, 9.892], [12.201, 10.655, 11.123], [0.193, 12.531, 1.551], [9.858, 13.551, 9.715], [8.162, 4.993, 13.64], [9.13, 1.943, 11.813]], "Te": [[5.572, 9.348, 10.22], [2.295, 0.257, 10.001], [6.521, 4.77, 8.433], [11.056, 11.711, 0.523], [7.508, 11.072, 7.264], [9.755, 0.895, 14.143], [11.243, 7.799, 13.133], [9.272, 3.388, 8.662], [12.851, 2.764, 0.099], [1.828, 10.359, 5.424], [3.442, 3.112, 1.898], [5.14, 1.903, 10.373], [7.657, 1.647, 1.049], [3.447, 14.02, 6.551], [6.959, 7.398, 11.741], [5.067, 4.308, 5.139], [5.975, 14.147, 1.576], [9.375, 10.053, 3.669]]}}, "structure_relaxed_by_dft": {"cubic_cell_side_angstrom": 14.739, "positions_angstrom": {"Ge": [[14.087, 1.846, 11.923], [1.053, 10.513, 1.172], [11.682, 7.373, 7.772], [0.313, 6.983, 8.317], [0.481, 7.623, 13.881], [14.612, 5.123, 5.33], [8.945, 6.109, 0.903], [5.42, 11.294, 5.943], [3.568, 9.492, 3.66], [1.404, 7.126, 2.615], [2.277, 8.055, 10.701], [12.02, 12.18, 9.519], [10.937, 0.812, 10.559], [6.249, 5.342, 14.445], [10.618, 13.666, 4.184]], "Se": [[1.962, 5.317, 8.86], [3.164, 13.068, 13.743], [5.721, 2.195, 7.98], [5.378, 7.358, 13.487], [13.573, 13.088, 14.497], [2.287, 6.855, 0.454], [9.605, 7.501, 8.969], [5.171, 11.998, 13.438], [12.616, 9.465, 7.044], [6.089, 13.812, 8.388], [0.268, 7.35, 5.983], [11.266, 6.25, 5.682], [1.454, 3.46, 6.015], [0.98, 1.316, 13.605], [11.487, 0.104, 2.255], [11.745, 2.343, 8.938], [9.842, 3.447, 3.289], [0.054, 9.108, 2.822], [6.805, 5.885, 1.961], [0.439, 9.991, 13.654], [0.631, 2.08, 4.261], [13.321, 6.583, 0.108], [11.882, 2.204, 3.244], [10.647, 5.482, 2.407], [3.689, 14.625, 0.848], [11.61, 11.492, 4.099], [0.888, 13.281, 5.317], [10.064, 10.3, 11.731], [0.295, 1.99, 9.754], [7.219, 4.413, 5.618], [4.695, 13.318, 4.883], [4.705, 2.319, 3.261], [8.852, 0.593, 6.846], [4.644, 3.622, 14.101], [4.724, 12.825, 9.981], [3.746, 6.829, 9.3], [12.782, 3.726, 12.43], [9.783, 12.115, 13.269], [3.724, 10.325, 7.291], [0.302, 2.896, 0.511], [3.394, 10.546, 1.542], [14.224, 0.485, 5.508], [12.625, 14.681, 11.946], [14.18, 12.767, 8.68], [6.261, 13.236, 11.785], [5.847, 9.78, 4.148], [12.462, 4.273, 5.928], [11.067, 11.117, 7.639], [0.004, 5.24, 2.953], [7.946, 0.971, 4.716], [11.109, 0.197, 6.164], [8.244, 13.434, 4.012], [9.83, 8.282, 0.334], [9.868, 5.524, 10.224], [0.785, 9.13, 9.187], [13.062, 6.093, 9.219], [0.942, 6.464, 11.885], [3.523, 9.698, 11.867], [3.418, 7.124, 3.832], [8.699, 9.311, 6.043], [5.931, 4.182, 11.081], [0.844, 12.922, 10.571], [12.316, 10.553, 11.231], [0.064, 12.644, 1.676], [10.016, 13.534, 9.741], [8.465, 4.9, 13.638], [9.163, 1.908, 11.793]], "Te": [[5.603, 9.543, 10.391], [2.201, 0.311, 10.099], [6.456, 4.725, 8.093], [11.386, 11.738, 0.427], [7.596, 11.373, 7.343], [9.719, 0.824, 14.112], [11.445, 7.39, 13.339], [9.479, 3.554, 8.569], [12.51, 2.906, 0.125], [1.923, 10.391, 5.491], [3.468, 3.86, 1.584], [6.264, 1.82, 10.443], [7.538, 1.552, 0.809], [3.0, 14.082, 6.599], [7.042, 7.392, 11.576], [4.705, 3.876, 5.237], [6.01, 14.07, 1.529], [9.459, 10.167, 3.796]]}}, "structure_as_vasp_had_left_it": {"cubic_cell_side_angstrom": 14.744, "positions_angstrom": {"Ge": [[14.089, 1.825, 11.921], [1.072, 10.499, 1.145], [11.664, 7.356, 7.804], [0.298, 7.005, 8.314], [0.495, 7.609, 13.846], [14.582, 5.145, 5.328], [8.955, 6.144, 0.924], [5.395, 11.27, 5.938], [3.534, 9.452, 3.668], [1.353, 7.107, 2.598], [2.291, 8.085, 10.666], [11.977, 12.184, 9.507], [10.927, 0.805, 10.586], [6.244, 5.376, 14.473], [10.616, 13.656, 4.201]], "Se": [[1.982, 5.357, 8.809], [3.223, 13.014, 13.72], [5.74, 2.211, 7.995], [5.332, 7.36, 13.48], [13.623, 13.12, 14.489], [2.267, 6.81, 0.448], [9.593, 7.488, 9.017], [5.254, 11.989, 13.418], [12.567, 9.455, 7.055], [6.106, 13.827, 8.36], [0.188, 7.385, 5.979], [11.216, 6.201, 5.734], [1.471, 3.521, 5.997], [0.995, 1.294, 13.591], [11.506, 0.091, 2.278], [11.745, 2.333, 8.964], [9.847, 3.452, 3.294], [0.028, 9.109, 2.783], [6.81, 5.935, 1.981], [0.463, 9.983, 13.626], [0.631, 2.113, 4.272], [13.326, 6.565, 0.041], [11.881, 2.197, 3.273], [10.665, 5.485, 2.408], [3.71, 14.654, 0.756], [11.579, 11.467, 4.099], [0.921, 13.341, 5.327], [10.059, 10.317, 11.749], [0.279, 1.989, 9.745], [7.267, 4.443, 5.657], [4.717, 13.297, 4.849], [4.757, 2.323, 3.299], [8.873, 0.582, 6.872], [4.678, 3.615, 14.134], [4.74, 12.835, 9.952], [3.762, 6.898, 9.23], [12.789, 3.706, 12.447], [9.796, 12.128, 13.302], [3.666, 10.358, 7.29], [0.333, 2.87, 0.507], [3.412, 10.491, 1.533], [14.263, 0.529, 5.565], [12.634, 14.655, 11.941], [14.116, 12.784, 8.613], [6.306, 13.227, 11.736], [5.814, 9.689, 4.195], [12.46, 4.251, 5.971], [10.991, 11.082, 7.659], [14.657, 5.251, 2.946], [7.968, 0.984, 4.744], [11.128, 0.17, 6.187], [8.236, 13.447, 4.038], [9.875, 8.316, 0.389], [9.875, 5.507, 10.259], [0.759, 9.158, 9.187], [13.07, 6.098, 9.251], [1.001, 6.455, 11.853], [3.538, 9.725, 11.84], [3.345, 7.084, 3.854], [8.67, 9.287, 6.027], [5.966, 4.186, 11.107], [0.815, 12.888, 10.476], [12.308, 10.572, 11.232], [0.104, 12.641, 1.657], [9.978, 13.545, 9.76], [8.463, 4.95, 13.656], [9.182, 1.925, 11.843]], "Te": [[5.612, 9.526, 10.355], [2.172, 0.291, 10.064], [6.469, 4.745, 8.126], [11.439, 11.754, 0.422], [7.572, 11.353, 7.341], [9.748, 0.835, 14.162], [11.44, 7.461, 13.333], [9.479, 3.548, 8.588], [12.541, 2.885, 0.14], [1.885, 10.417, 5.467], [3.484, 3.82, 1.609], [6.328, 1.832, 10.455], [7.561, 1.547, 0.861], [3.062, 14.114, 6.587], [7.072, 7.434, 11.631], [4.758, 3.905, 5.258], [6.001, 14.078, 1.537], [9.397, 10.187, 3.786]]}}, "electronic_dielectric_constant": null, "notes_on_the_results": {"why_null": "Values of refractive_index that aren't known to be sound are left out. Values of youngs_modulus_gpa, bulk_modulus_gpa and shear_modulus_gpa that aren't known to be sound are left out."}, "run_times": ["melt and quench on a learned NEP in LAMMPS, and an anneal on PET-MAD-S 1.6, 6 runs (100 atoms): 627 to 666 s each on 4 vCPUs (Intel Xeon).", "r²SCAN+rVV10 relaxation in our DFT code, 6 runs (100 atoms): 144 to 644 s each on 8 vCPUs (Intel Xeon).", "r²SCAN optical spectrum and HSE06 levels in our DFT code, 6 runs (100 atoms): 134 to 273 s each on 16 vCPUs (AMD EPYC, Intel Xeon)."]}